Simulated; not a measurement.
{"formula": "Cu8Au4Ge", "space_group": "Pmm2", "property": "relaxed structure and formation energy", "method": {"name": "r²SCAN", "program": "dft", "known_error": "On alloys and other crystals with few anions or none in our tests, it missed measured formation enthalpies by 0.05 eV per atom and volumes by 1.5% on average. Its competing phases and elements may have used any of our builds. Put on one zero, their energies agreed within 0.13 meV per atom in nine of ten, but about one magnetic run in fifty ended in another state."}, "notes": ["A learned potential took the relaxation's first steps, and DFT finished it. No distortion of lower symmetry was looked for, except any that an order of spins or orbitals brings, so the crystal may be unstable against one.", "The values with spin–orbit coupling rest on a further run, with no atom moved. All the others leave it out.", "The hull is built from a list of measured and predicted phases of these elements, in the same method. Most of those were relaxed by a learned potential and then loosely by DFT, which in a few left the potential's cell as it was.", "In our tests the cohesive energies of 22 transition metals missed by 0.4 eV per atom on average, and a compound carries its elements' errors in proportion.", "The states at the Fermi level are averaged over about 0.1 eV.", "A label such as Cu1 counts that element's sites, in the structure's order.", "The formation energy is relative to fcc Cu, fcc Au and diamond Ge.", "Our list of phases has no other structure of this formula, so none was compared."], "values": {"formation_energy_eV_per_atom": 0.048, "energy_above_hull_meV_per_atom": 90, "cohesive_energy_eV_per_atom": 3.7, "band_gap_eV": 0.0, "states_at_fermi_level_per_eV_per_atom": 0.31, "unenhanced_sommerfeld_coefficient_mJ_per_K2_per_mol_of_atoms": 0.73, "density_g_per_cm3": 12.15, "volume_Å3_per_atom": 14.39, "magnetic_order": "none", "formation_energy_with_spin_orbit_eV_per_atom": 0.041, "band_gap_with_spin_orbit_eV": 0.0, "states_at_fermi_level_with_spin_orbit_per_eV_per_atom": 0.31, "dimensions_of_bonding": 3, "is_polar": true, "nearest_neighbours_Å": {"Cu–Ge": 2.32, "Cu–Au": 2.62, "Cu–Cu": 2.62}, "neighbours": {"Cu1": "1 Ge at 2.32 Å, 6 Au (2 at 2.62 and 4 at 2.66 Å) and 2 Cu at 2.63 Å", "Cu2 and Cu7": "8 Cu at 2.62 to 2.65 Å and 4 Au at 2.63 to 2.64 Å [cuboctahedron]", "Cu3 and Cu8": "6 Au at 2.62 to 2.80 Å and 6 Cu at 2.63 to 2.79 Å [cuboctahedron]", "Cu4 and Cu6": "2 Ge at 2.47 to 2.48 Å, 6 Cu at 2.62 to 2.68 Å and 2 Au at 2.66 Å", "Cu5": "6 Au (4 at 2.62 and 2 at 2.94 Å) and 6 Cu (4 at 2.63 and 2 at 2.65 Å) [cuboctahedron]", "Au1 and Au3": "10 Cu at 2.62 to 2.80 Å and 2 Au at 2.82 Å [cuboctahedron]", "Au2": "10 Cu (6 at 2.62 and 4 at 2.64 Å) and 2 Au at 2.95 Å [cuboctahedron]", "Au4": "6 Cu (4 at 2.66 and 2 at 2.94 Å), 2 Au at 2.95 Å and 4 Ge at 3.24 Å", "Ge": "5 Cu (1 at 2.32, 2 at 2.47 and 2 at 2.48 Å) and 4 Au at 3.24 Å"}, "shortest_distances_of_other_pairs_Å": {"Ge–Ge": 3.7}, "lowest_mixture_of_other_formulas": [{"formula": "Cu3Au", "space_group": "Pm-3m", "share_of_atoms": 0.615, "formation_energy_eV_per_atom": -0.041, "structure_is_from": "the Materials Project"}, {"formula": "CuAu", "space_group": "P4/mmm", "share_of_atoms": 0.308, "formation_energy_eV_per_atom": -0.055, "structure_is_from": "the Materials Project"}, {"formula": "Ge", "share_of_atoms": 0.077}], "energy_above_that_mixture_meV_per_atom": 90}, "structure": {"cell": {"a": 3.72, "b": 3.698, "c": 13.594}, "sites": [["Cu", "1a", 0, 0, 0], ["Cu", "1a", 0, 0, 0.2757], ["Cu", "1b", 0, 0.5, 0.4137], ["Cu", "1b", 0, 0.5, 0.709], ["Cu", "1c", 0.5, 0, 0.1368], ["Cu", "1c", 0.5, 0, 0.7081], ["Cu", "1d", 0.5, 0.5, 0.2745], ["Cu", "1d", 0.5, 0.5, 0.5669], ["Au", "1a", 0, 0, 0.5685], ["Au", "1b", 0, 0.5, 0.1368], ["Au", "1c", 0.5, 0, 0.413], ["Au", "1d", 0.5, 0.5, 0.9686], ["Ge", "1a", 0, 0, 0.829]], "relaxed_in": "r²SCAN", "before_relaxation": {"source": "a calculated one from the Alexandria database", "space_group": "Pmm2", "cell": {"a": 3.756, "b": 3.76, "c": 13.714}, "sites": [["Cu", "1a", 0, 0, 0], ["Cu", "1a", 0, 0, 0.2733], ["Cu", "1b", 0, 0.5, 0.4122], ["Cu", "1b", 0, 0.5, 0.7076], ["Cu", "1c", 0.5, 0, 0.1342], ["Cu", "1c", 0.5, 0, 0.7077], ["Cu", "1d", 0.5, 0.5, 0.2724], ["Cu", "1d", 0.5, 0.5, 0.5658], ["Au", "1a", 0, 0, 0.567], ["Au", "1b", 0, 0.5, 0.1341], ["Au", "1c", 0.5, 0, 0.4111], ["Au", "1d", 0.5, 0.5, 0.9608], ["Ge", "1a", 0, 0, 0.8289]]}}, "notes_on_the_results": {"notes": ["No lower state came from starting with parallel spins."]}, "run_times": {"relaxation_and_ground_state": ["The learned potential PET-MAD, first guess at the structure, which DFT may not use (13 atoms): 15 s on 4 vCPUs (AMD EPYC).", "r²SCAN single point, 4 runs (13 atoms): from 39 s (168 k-points, light settings) to 88 s (168 k-points, spin-polarised, light settings) on 4 vCPUs (Intel Xeon), summing to 4.1 min.", "r²SCAN single point (13 atoms, 462 k-points): 40 s on 16 vCPUs (Intel Xeon).", "r²SCAN relaxation, 2 runs (13 atoms): 35 s (196 k-points, 5 steps) and 44 s (462 k-points, 7 steps) on 16 vCPUs (Intel Xeon).", "r²SCAN single point with band energies (13 atoms, 256 k-points, bands at 240 k-points): 64 s on 16 vCPUs (Intel Xeon).", "r²SCAN single point with density of states (13 atoms, 120 k-points, 960-point k-mesh for the density of states): 51 s on 16 vCPUs (Intel Xeon).", "r²SCAN+SOC single point with density of states (13 atoms, 120 k-points, 960-point k-mesh for the density of states): 91 s on 16 vCPUs (Intel Xeon).", "Together these used 1.7 vCPU-hours."]}}